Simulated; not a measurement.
{"formula": "Mo2Si", "space_group": "I4/mcm", "property": "plasma frequency and Fermi velocity", "method": {"name": "r²SCAN", "program": "The DFT code and BoltzTraP2 26.3.1", "known_error": "In our tests on 28 metals, its plasma frequencies missed the measured ones by 13% in the median and were mostly too high, most of all in the magnets Fe and FeSn, at 1.7 and 2.6 times the measured."}, "notes": ["BoltzTraP2 interpolated the bands from 244 irreducible k-points. The sums over the Fermi surface are at 300 K, without spin–orbit coupling. The plasma frequency is Drude's, unscreened. All electrons are taken to have one mean free path λ, which isn't calculated. Correlations that make electrons heavier are left out."], "structure": {"cell": {"a": 5.93, "c": 4.922}, "sites": [["Mo", "8h", 0.1578, 0.6578, 0], ["Si", "4a", 0, 0, 0.25]], "relaxed_in": "r²SCAN", "starting_structure": "a calculated one from the Alexandria database"}, "values": {"plasma_frequency_eV": 4.65, "rms_fermi_velocity_1e5_m_per_s": 4.13, "resistivity_times_mean_free_path_1e-16_ohm_m2": 10.3, "lowest_plasma_frequency_eV": 3.9, "highest_plasma_frequency_eV": 5.86, "resistivity_times_mean_free_path_along_best_axis_1e-16_ohm_m2": 6.63, "resistivity_times_mean_free_path_along_worst_axis_1e-16_ohm_m2": 14.1}, "ground_state": {"method": "r²SCAN", "program": "dft", "energy_above_hull_meV_per_atom": 61, "magnetic_order": "none"}, "notes_on_the_results": {"notes": ["The plasma frequency is 3.90 eV in the ab plane and 5.86 along c, with a root mean square of 4.65. On their own k-mesh, these sums have 0.70 states per eV and atom at the Fermi level.", "The resistivity times λ is 14.1 × 10⁻¹⁶ Ω m² in the ab plane and 6.63 along c, with a harmonic mean of 10.3."]}, "run_times": {"this_property": ["r²SCAN single point with band energies, 3 runs (6 atoms, 8×8×8 k-mesh): from 9 s (bands at 94 k-points) to 17 s (bands at 320 k-points) on 4 vCPUs (AMD EPYC), summing to 39 s.", "BoltzTraP2, band interpolation and Boltzmann transport, 2 runs (6 atoms, 5 bands): 9 s (94 irreducible k-points) and 10 s (244 irreducible k-points) on 4 vCPUs (AMD EPYC).", "Together these used 3.9 vCPU-minutes."]}}